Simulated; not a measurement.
{"formula": "LaRh", "space_group": "Pnma", "property": "orbital make-up of the electronic states", "method": {"name": "r²SCAN, with Löwdin's projections of the states", "program": "our DFT code", "known_error": "In our tests on 61 crystals, our DFT code and VASP agreed within 0.05 eV on a centre and 1 point on a share nine times in ten, but another choice of orbitals often changes a share by 10 to 60% of itself, and typically moves a centre by 0.1 eV, or by 0.3 for an early metal's d and 0.7 for a metal's p."}, "notes": ["Our DFT code projects the states on free atoms' orbitals, made orthogonal by Löwdin's method, and our own script averages over energy, so counts and shares are approximate.", "A shell's centre is the mean energy of the middle 80% of its filled states, over all its element's atoms, and its marks are the means around their 10% and 90% points. Its count includes its share of the bonds, so a formally empty shell has one too.", "Energies are from the Fermi level, and states are counted down to −12 eV, or −17 for La 5d. A shell may have gaps between its marks, so its centre is a mean and needn't be a level. Weight in a distant band can pull a mark far out, and the centre too.", "Densities of states are of both spins, and are converged to about 5%, except beside narrow peaks and in dips. Those at the Fermi level are averaged over about 0.1 eV, so beside a steep edge they take in its tail.", "The rest of the states lies in shells that aren't named, such as most elements' outer s, or in no orbital, as between the atoms. Most metals' empty p shells aren't projected on, so their neighbours' counts and shares take in part of that weight.", "The d shell of La is wide enough to take in part of the neighbours' states, so its weight in the filled states and at the Fermi level can be too high.", "The f shell of La is empty in the free atom, so its count is mixed in from other states, and its weight in the filled states and at the Fermi level depends much on the projection."], "values": {"filled_shells": {"La 5d": {"electrons_per_atom": 2.1, "centre_eV": -2.12, "lower_mark_eV": -3.4, "upper_mark_eV": -0.6}, "La 4f": {"electrons_per_atom": 0.2, "centre_eV": -1.71, "lower_mark_eV": -2.9, "upper_mark_eV": -0.6}, "Rh 4d": {"electrons_per_atom": 8.4, "centre_eV": -2.1, "lower_mark_eV": -3.1, "upper_mark_eV": -1.0}}, "states_at_the_fermi_level_per_eV_per_atom": 0.34, "mean_states_per_eV_per_atom_in_ranges_from_the_fermi_level": {"−1.5 to 0 eV": 1.13, "−0.3 to 0 eV": 0.32, "0 to 0.3 eV": 0.33, "0 to 1.5 eV": 0.7}, "shares_at_the_fermi_level_percent": {"La 5d": 43, "Rh 4d": 24, "La 4f": 5, "the rest": 28}, "states_at_the_fermi_level_per_eV_per_atom_of_its_element": {"La 5d": 0.29, "La 4f": 0.034, "Rh 4d": 0.16}}, "structure": {"cell": {"a": 7.645, "b": 4.151, "c": 5.959}, "sites": [["La", "4c", 0.1783, 0.25, 0.1506], ["Rh", "4c", 0.0561, 0.25, 0.6562]], "relaxed_in": "r²SCAN", "starting_structure": "a calculated one from the Alexandria database"}, "ground_state": {"method": "r²SCAN", "program": "our DFT code", "energy_above_hull_meV_per_atom": 62, "magnetic_order": "none"}, "notes_on_the_results": {"notes": ["Within 1.5 eV of the Fermi level the density of states, per eV and atom and averaged over about 0.1 eV, is highest (2.48) at the lower end of that range. Within 1.5 eV of the Fermi level it is lowest (0.31) at −0.10 eV.", "The remaining notes are on the crystal's structure and ground state.", "The crystal lies 62 meV per atom above another structure of this formula, one from Alexandria in space group P6_3/mmc.", "Another structure of this formula, one from the Materials Project in space group Cmcm, lies 19 meV per atom below the crystal."]}, "run_times": {"this_property": ["Our DFT code, r²SCAN single point with density of states (8 atoms, 270 k-points, 1,584-point k-mesh for the density of states): 17 s on 16 vCPUs (AMD EPYC)."]}}